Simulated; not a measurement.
{"formula": "Eu2(CO3)3", "space_group": "C2", "property": "Bader charges", "method": {"name": "r²SCAN, with Bader's analysis of the density", "program": "our DFT code", "known_error": "In our tests on over 100 crystals, our DFT code's and VASP's mean charges of an element differed by 0.01 e in the median, and by about 0.3 e at most, in perchlorates, where our DFT code's match a calculation with all the electrons."}, "notes": ["A Bader charge is not an oxidation state: in a salt it's usually smaller, and in an alloy it also counts how the atoms share the space.", "Our own script averages the atoms' charges, and gives any maximum of the density on a bond between two like atoms of a non-metal or metalloid to those atoms.", "The remaining notes are on the crystal's structure and ground state.", "r²SCAN puts Eu's filled 4f levels too high, which narrows the gap of a compound of divalent Eu or closes it, and its volume can be 5% too small. It also binds trivalent Eu too weakly, by about 0.6 eV for each Eu atom beyond its usual error, in our test against measurement.", "Beside the open 4f shell of trivalent Ce, Eu or Yb, the gap in r²SCAN usually opens at the 4f levels, and was 4 to 8 times too narrow in our tests on five oxides.", "r²SCAN can choose the wrong magnetic order, or give one to a crystal that really has none."], "caution": "The crystal's structure or ground state is in some doubt; see the notes after the results.", "structure": {"cell": {"a": 13.096, "b": 9.282, "c": 9.263, "beta": 134.79}, "sites": [["Eu", "4c", 0.0273, 0, 0.2516], ["Eu", "4c", 0.0273, 0.4476, 0.3047], ["C", "2a", 0, 0.3088, 0], ["C", "2b", 0, 0.1419, 0.5], ["C", "4c", 0.1658, 0.7244, 0.4057], ["C", "4c", 0.2492, 0.4778, 0.8331], ["O", "2a", 0, 0.4472, 0], ["O", "2b", 0, 0.0027, 0.5], ["O", "4c", 0.0073, 0.2423, 0.1275], ["O", "4c", 0.0135, 0.2079, 0.6334], ["O", "4c", 0.0277, 0.7266, 0.2766], ["O", "4c", 0.129, 0.9714, 0.1095], ["O", "4c", 0.1309, 0.4861, 0.646], ["O", "4c", 0.2308, 0.604, 0.4606], ["O", "4c", 0.2329, 0.8445, 0.4751], ["O", "4c", 0.2466, 0.4764, 0.9693]], "relaxed_in": "r²SCAN", "starting_structure": "a guess, made by putting other elements into another crystal's structure, and relaxing or resizing it with learned potentials"}, "values": {"mean_charges_e": {"Eu": 2.22, "C": 2.38, "O": -1.29}, "mean_basin_volumes_Å3": {"Eu": 15.2, "C": 3.3, "O": 15.4}}, "ground_state": {"method": "r²SCAN", "program": "our DFT code", "energy_above_hull_meV_per_atom": 0, "magnetic_order": "ferromagnetic", "kind_of_order_is_decided_in_this_method": false}, "notes_on_the_results": {"notes": ["The basins leave out 10% of the cell, where the density is under 0.001 electrons per bohr³.", "The remaining notes are on the crystal's structure and ground state.", "The crystal's relaxation began in space group I2_13 with 28 atoms in the primitive cell, and didn't keep that symmetry.", "Its Eu has a moment of about 6 μB, which marks it as trivalent, or nearly so. The real trivalent ion has no moment in its ground state, since its orbital moment, which is left out here, cancels its spin. r²SCAN also puts its one empty majority-spin 4f level at or just above the Fermi level, which closes any real gap or makes it far too narrow.", "The magnetic order is undecided, since an order that lay near or below parallel spins in rougher runs has no final run on this structure."]}, "run_times": {"this_property": ["Our DFT code, r²SCAN single point with Bader charges (56 atoms, 64 k-points, spin-polarised): 15 min on 16 vCPUs (Intel Xeon)."]}}